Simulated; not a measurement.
{"formula": "RbTlIBr", "space_group": "P4/mmm", "property": "band gap", "method": {"name": "HSE06, without phonons or spin–orbit coupling, but for the values that name the coupling", "program": "dft", "known_error": "In our tests on ten halides of Tl or Pb, HSE06 without spin–orbit coupling missed the measured gap by 0.3 eV on average, either way."}, "notes": ["The change that spin–orbit coupling makes to the gap is from HSE06 made self-consistent with it.", "In our tests on five halides of Tl or Pb, HSE06's gap with the coupling was 0.4 to 1.0 eV narrower than the measured one."], "structure": {"cell": {"a": 4.94, "c": 6.879}, "sites": [["Rb", "1a", 0, 0, 0], ["Tl", "1d", 0.5, 0.5, 0.5], ["I", "1c", 0.5, 0.5, 0], ["Br", "1b", 0, 0, 0.5]], "relaxed_in": "r²SCAN+rVV10", "starting_structure": "a calculated one from the Alexandria database"}, "values": {"band_gap_eV": 3.2, "gap_type": "direct", "valence_top_at": "R", "conduction_bottom_at": "R", "least_direct_gap_eV": 3.2, "band_gap_with_spin_orbit_eV": 2.79, "least_direct_gap_with_spin_orbit_eV": 2.79}, "ground_state": {"method": "r²SCAN+rVV10", "program": "dft", "energy_above_hull_meV_per_atom": 59, "band_gap_eV": 2.77, "band_gap_with_spin_orbit_eV": 2.38, "magnetic_order": "none"}, "run_times": {"this_property": ["HSE06 single point, 2 runs (4 atoms): 7 s (32 k-points) and 10 s (64 k-points) on 16 vCPUs (Intel Xeon).", "HSE06+SOC single point (4 atoms, 32 k-points): 26 s on 16 vCPUs (Intel Xeon).", "Together these used 11 vCPU-minutes."]}}